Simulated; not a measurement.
{"formula": "Sn6SiO8", "space_group": "P6_3mc", "property": "surface energy and band edges", "of": {"face": "(2 1 -3 0)", "termination": "Sn (out of Sn4O2), with SnO (out of SnSiO3) at 0.42 Å, O (out of SnO3) at 0.58 Å, Sn at 0.80 Å, O (out of SnO) at 1.05 Å, Sn (out of SnO) at 1.18 Å, SnO2 (out of Sn2O3) at 1.56 Å, SiO2 (out of SnSiO3) at 1.93 Å, Sn3O2 (out of Sn4O2) at 2.34 Å and SnSiO3 at 2.76 Å beneath it as cut"}, "method": {"name": "r²SCAN on a slab", "program": "dft"}, "notes": ["The cut isn't flat, but goes round some atoms.", "The cut breaks 7.8 Sn–O (2.41 to 2.48 Å) bonds per nm², for the two new faces together.", "The slab is bare and stoichiometric. A learned potential (PET-OMat) chose its cut and starting positions, from which r²SCAN relaxed it, with its middle held.", "The values leave out spin–orbit coupling.", "The remaining notes are on the crystal's structure and ground state.", "The gap in r²SCAN is typically 20 to 30% too narrow, by our tests."], "caution": "Some of these results are doubtful; see the notes after them.", "values": {"surface_energy_J_per_m2": null, "ionisation_energy_eV": null, "electron_affinity_eV": null}, "structure": {"cell": {"a": 7.321, "c": 11.847}, "sites": [["Sn", "6c", 0.1723, 0.8277, 0], ["Sn", "6c", 0.4941, 0.5059, 0.2425], ["Si", "2b", "1/3", "2/3", 0.499], ["O", "2b", "1/3", "2/3", 0.3601], ["O", "2b", "1/3", "2/3", 0.9781], ["O", "6c", 0.1933, 0.8067, 0.1744], ["O", "6c", 0.4559, 0.5441, 0.546]], "relaxed_in": "r²SCAN", "starting_structure": "a measured one from the Crystallography Open Database", "slab": {"atoms": 240, "thickness_A": 19.2, "surface_cell": {"a": 11.85, "b": 19.37, "gamma": 90.0}}}, "ground_state": {"method": "r²SCAN", "program": "dft", "energy_above_hull_meV_per_atom": 45, "magnetic_order": "none"}, "notes_on_the_results": {"notes": ["More than 3.5 Å below the face, neighbouring atoms move 1.0 Å against each other as the slab relaxes, so it may no longer be a piece of this crystal. So its figures are unreliable, and none is given as a value."], "on_the_method": {"known_error": "None applies, since it gives no value."}}, "run_times": {"this_property": ["The learned potential PET-OMat, first guess at the structure, which DFT may not use (30 atoms): 8 s on 4 vCPUs (Intel Xeon).", "The learned potential PET-OMat, screening and relaxations of candidate slabs, 5 runs: from 12 s (at most 128 atoms) to 10 min (at most 128 atoms, 10 faces) on 16 vCPUs (Intel Xeon), summing to 21 min.", "r²SCAN relaxation in a fixed cell, 6 runs (cell with vacuum): from 44 s (60 atoms, 6 k-points, 5 steps) to 7.7 min (240 atoms, 2 k-points, 10 steps) on 16 vCPUs, summing to 18 min.", "r²SCAN single point, 8 runs: from 28 s (60 atoms, 6 k-points, cell with vacuum) to 5.2 min (240 atoms, 4 k-points, cell with vacuum) on 16 vCPUs (AMD EPYC), summing to 13 min.", "r²SCAN single point, 3 runs: from 53 s (30 atoms, 24 k-points) to 74 s (60 atoms, 4 k-points, cell with vacuum) on 4 vCPUs (AMD EPYC), summing to 3.2 min.", "r²SCAN single point with band energies, 3 runs (cell with vacuum): from 2.0 min (90 atoms, 6 k-points, bands at 14 k-points) to 17 min (240 atoms, 4 k-points, bands at 9 k-points) on 16 vCPUs (AMD EPYC), summing to 23 min.", "r²SCAN single point with band energies, 2 runs (30 atoms, bands at 1 k-point): 31 s (18 k-points) and 35 s (32 k-points) on 4 vCPUs (AMD EPYC).", "HSE06 single point (30 atoms, 32 k-points): 70 s on 16 vCPUs (AMD EPYC).", "HSE06 single point (60 atoms, 4 k-points, cell with vacuum): 47 min on 16 vCPUs (AMD EPYC).", "HSE06 single point (90 atoms, 2 k-points, cell with vacuum): 48 min on 32 vCPUs (Intel Xeon).", "Together these used 59 vCPU-hours.", "These runs were for 3 cuts of its faces together."]}}